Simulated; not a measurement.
{"formula": "CaRu2Zn2B", "space_group": "P4/mmm", "property": "optical response and colour of a metal", "method": {"name": "r²SCAN", "program": "dft", "known_error": "In our tests on 21 metals, its reflectance near 633 nm missed the measured one by 4 percentage points in the median, but by 19 to 28 in copper, TiN and AuAl₂, and in an earlier test by 38 in VN."}, "notes": ["The spectrum is that of independent particles, without local fields or spin–orbit coupling. The free electrons' damping isn't calculated, but taken as 0.1 eV. The transitions between bands are smeared by 0.1 eV, and their lifetimes, which would smooth peaks and dips, are left out.", "A reflectance is a flat surface's at normal incidence, and the colour is that of its mirror reflection in daylight. They and ε are means over polarisations. The film is free-standing and has that mean ε, and the sunlight is AM1.5G. The sphere is far smaller than the wavelength, and a value for a range is a mean over photon energy. The dip is the lowest clear local minimum from 390 to 750 nm, and its place is only rough.", "These are the figures of the magnetic order that is given, and can change much with that order. The plasma energy and colour can be far off if the moments are false.", "The lowest plasmon is taken as the first energy at which ε₁ rises through zero with an ε₂ under 2, or under 5 if that zero is sharp. The strongest peak of energy loss can lie far higher."], "caution": "The crystal's structure or ground state is in some doubt; see the notes after the results.", "values": {"unscreened_plasma_energy_of_free_electrons_eV": 3.21, "least_unscreened_plasma_energy_over_polarisations_eV": 3.0, "polarisation_of_plasmon_and_onset": "along c", "lowest_plasmon_eV": 5.29, "interband_onset_eV": null, "reflectance_percent": {"450 nm": 45, "550 nm": 42, "633 nm": 35, "650 nm": 35}, "permittivity_at_633_nm": {"ε1": 6.3, "ε2": 9.3}, "dip_in_reflectance": {"wavelength_nm": 660, "reflectance_percent": 35}, "interband_ε2": {"0.5 eV": 59, "0.75 eV": 40, "1 eV": 28, "1.25 eV": 17, "1.5 eV": 10, "2 eV": 9.8, "3 eV": 12, "5 eV": 4.1}, "colour_CIELAB": {"L*": 70, "a*": -3, "b*": -3, "C*": 5}, "sunlight_absorbed_by_an_opaque_piece_percent": 50, "daylight_through_a_10_nm_film_percent": 34, "width_of_hyperbolic_range_eV": 0.0, "absorption_of_a_small_sphere_in_water_um2_per_um3": {"400 to 700 nm": 16, "700 to 1350 nm": 9.2}, "mean_interband_ε2_from_800_to_2500_nm": 29}, "structure": {"cell": {"a": 4.189, "c": 5.397}, "sites": [["Ca", "1a", 0, 0, 0], ["Ru", "2e", 0, 0.5, 0.5], ["Zn", "2h", 0.5, 0.5, 0.2337], ["B", "1b", 0, 0, 0.5]], "relaxed_in": "r²SCAN", "starting_structure": "a calculated one from the Alexandria database"}, "ground_state": {"method": "r²SCAN", "program": "dft", "energy_above_hull_meV_per_atom": 26, "magnetic_order": "ferromagnetic", "kind_of_order_is_decided_in_this_method": false}, "notes_on_the_results": {"notes": ["The free electrons' plasma energy is 3.21 eV (3.0 across c and 3.6 along c). The plasmon is given for light polarised along c, where the crystal conducts best. That polarisation's ε₁ first rises through zero at 1.26 eV, but with an ε₂ of 10 that is too damped to count as a plasmon. The lowest zero that is sharp, or has little loss, is the plasmon at 5.29 eV. By axis, the lowest plasmons are: 4.87 eV (a zero at 1.83 eV is too damped) across c and 5.29 eV (a zero at 1.26 eV is too damped) along c.", "Up to 8 eV, the mean ε₂ of the transitions between bands has local peaks of 14 at 2.7 eV and 6.7 at 5.7 eV. For light polarised along c, the ε₂ of the transitions between bands is already over 1 at 0.3 eV, the lowest energy that is looked at, so no onset is given. A clear window, in which it stays under 1 just above the plasmon, is looked for only where the plasmon lies under 5 eV.", "At 633 nm, depending on the polarisation, it reflects 33% across c and 40% along c, a contrast of 7 points.", "Between 0.5 and 5 eV, a small sphere of it in water absorbs with its most prominent peak at 4.84 eV, where its cross-section for each volume is 91 μm² per μm³ and ε is −2.9 + 4.1i for the polarisation that absorbs most. The sphere's plasmon needs ε₁ near −3.5 and a small ε₂.", "From 7.36 eV to 8 eV, the highest that is looked at, ε₁ is negative for one polarisation and positive for another, and that is the widest of several such stretches. But to count as hyperbolic it has to be larger in size than ε₂ in both, and no such range is 0.05 eV wide. Within that stretch it comes nearest at 7.68 eV, where ε is −1.1 + 6.0i across c and 0.78 + 4.1i along c.", "The remaining notes are on the crystal's structure and ground state.", "The magnetic order is undecided, since the lowest states are too close to rank with confidence. DFT often gives a metal weak moments that the real one lacks, so this one's may not be real."]}, "run_times": {"this_property": ["r²SCAN single point with independent-particle optics (6 atoms, 864 k-points, 81 bands, k·p interpolation between the k-points, spin-polarised): 75 s on 4 vCPUs (AMD EPYC)."]}}